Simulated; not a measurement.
{"formula": "Y2Ti2O5S2", "space_group": "I4/mmm", "property": "effective masses", "method": {"name": "r²SCAN without spin–orbit coupling or phonons, as the bare bands' conductivity masses, averaged over each edge's carriers at 300 K", "program": "The DFT code and BoltzTraP2 26.3.1"}, "notes": ["A carrier's mass is the harmonic mean over directions.", "The distance to the next band is the least at one k-point, among the states within 0.1 eV of the edge.", "Spin–orbit coupling splits a degenerate valence top, and can make the holes' density-of-states mass lighter.", "Values are capped at 50 mₑ. A heavier mass is only rough, and the interpolation's noise can make it far too light.", "The remaining notes are on the crystal's structure and ground state.", "The gap in r²SCAN is typically 20 to 30% too narrow, by our tests."], "caution": "Some of these results are doubtful; see the notes after them.", "structure": {"cell": {"a": 3.77, "c": 22.965}, "sites": [["Y", "4e", 0, 0, 0.3339], ["Ti", "4e", 0, 0, 0.0783], ["O", "2a", 0, 0, 0], ["O", "8g", 0, 0.5, 0.0991], ["S", "4e", 0, 0, 0.2047]], "relaxed_in": "r²SCAN", "starting_structure": "a calculated one from the Materials Project"}, "values": {"electron_mass_mₑ": 0.92, "electron_masses_by_direction_mₑ": {"in the ab plane": 0.62, "along c": "over 50"}, "electron_density_of_states_mass_mₑ": 2.1, "effective_density_of_conduction_states_at_300_K_per_cm3": 7.7e+19, "conduction_bottom_at": "Γ", "distance_to_the_next_conduction_band_eV": 0.02, "hole_mass_mₑ": 0.84, "hole_masses_by_direction_mₑ": {"in the ab plane": 0.56, "along c": "over 50"}, "hole_density_of_states_mass_mₑ": 2.6, "effective_density_of_valence_states_at_300_K_per_cm3": 1e+20, "valence_top_at": "Γ", "distance_to_the_next_valence_band_eV": 0.0}, "ground_state": {"method": "r²SCAN", "program": "dft", "energy_above_hull_meV_per_atom": 0, "magnetic_order": "none"}, "notes_on_the_results": {"notes": ["Electrons, whose edge lies at Γ: 0.62 mₑ in the ab plane and 9700 along c, with a harmonic mean of 0.92. Their density-of-states mass, with all bands and valleys, is 2.11 mₑ. At the edge's own wavevector, the next band lies 0.03 eV higher. Among the states within 0.1 eV of the edge, that vertical distance falls to about 0.02 eV.", "Holes, whose edge lies at Γ: 0.56 mₑ in the ab plane and 56 along c, with a harmonic mean of 0.84. Their density-of-states mass, with all bands and valleys, is 2.59 mₑ. Two bands meet at the edge.", "The gap of these bands, 1.14 eV, is well under HSE06's with spin–orbit coupling, 1.92, so their edges may be other states than the real ones, or have other shapes."], "on_the_method": {"known_error": "These bands' gap is far from HSE06's, which our tests don't cover, and a light band's mass can then be off by a factor of two or more."}}, "run_times": {"this_property": ["r²SCAN single point with band energies, 3 runs (11 atoms, 72 k-points): from 5 s (bands at 1 k-point) to 13 s (bands at 97 k-points) on 4 vCPUs (AMD EPYC), summing to 27 s.", "r²SCAN single point with band energies, 4 runs (11 atoms, 72 k-points): from 6 s (bands at 190 k-points) to 9 s (bands at 320 k-points) on 16 vCPUs (AMD EPYC), summing to 29 s.", "BoltzTraP2, band interpolation and Boltzmann transport (11 atoms, 5 bands, 570 irreducible k-points): 20 s on 4 vCPUs (AMD EPYC).", "Together these used 11 vCPU-minutes."]}}